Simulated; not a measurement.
{"material": "amorphous SiO₂/largely crystalline HfO₂ with an oxide layer of 75% V and 25% W", "family": "dipole layers between amorphous silica and largely crystalline hafnia", "design": {"dopant": "W", "codopant": "V", "share": 75}, "added_cations_1e14_per_cm2": {"V": 5.44, "W": 1.81}, "method": "Learned potentials made this structure. NEP89 quenched the two films, and PET-MAD relaxed them, and then, with every mass set to 25 u, melted the middle of the stack at 5000 K, held it at 3200 K for 4.5 ps, cooled it to 1400 K in 9 ps and then to 100 K, and relaxed it. r²SCAN at 500 eV (PAW, Γ point, dipole correction) then relaxed it for up to 12 steps, towards 0.12 eV/Å. Atoms tagged 0 stayed where the potentials put them, and those tagged 2 moved as one body. The undoped stacks' and crystalline oxides' values were calculated beforehand in the DFT code, with the same PAW files. A threshold shift is the vacuum step of a blank, which is the same stack with a layer of HfO₂, less this stack's.", "check_against_measurements": "This method missed its check: for six elements, differences between mean shifts were 0.32 V off, where 0.25 was allowed and predicting no change gives 0.44. That supports a large change's direction, and not its size. The other quantities are unchecked. No measured shift was compared for V. No measured shift was compared for W.", "limits": "There is no silicon channel, gate metal or fixed charge, and the layer was put at the interface by hand. The potentials have no explicit long-range electrostatics. PET-MAD's energies favour large dipoles more than r²SCAN's do, so it probably exaggerates differences between layers. The slab's free faces can set its gap. The melt's height is fixed by an assumed volume for each oxide, which the added thickness mostly repeats.", "note": "This is one small glass. Its step scatters from glass to glass by 0.6 to 1.2 V, depending on the layer, so only the mean of many is a prediction. A state's shares are as the DFT code divides it among the atoms, and another division would give other shares.", "zero_of_the_shifts": "The blank only adds HfO₂ to HfO₂, which should shift nothing, yet its vacuum step lies 0.26 ± 0.05 V from that of the stack with no layer, for an unknown cause. So the zero of these shifts is unsure by about that much, and those from the blank were mostly more negative than the measured ones. This layer's mean shift is negative from the blank and positive from the stack with no layer, so the calculation doesn't show which way it moves a threshold.", "threshold_shift_of_all_cells_V": {"mean": -0.19, "standard_error": 0.072, "cells": 119, "mean_from_the_stack_with_no_layer": 0.081}, "r2SCAN": {"vacuum_step_hafnia_less_silica_eV": -2.058, "slab_gap_eV": 2.409, "highest_filled_state_shares": {"O": 0.96, "Si": 0.01, "Hf": 0.01, "V": 0.02, "W": 0.0}, "lowest_empty_state_shares": {"O": 0.27, "Si": 0.0, "Hf": 0.02, "V": 0.67, "W": 0.04}, "threshold_shift_V": 0.217, "largest_force_left_eV_per_angstrom": 0.041, "dopants": {"V": {"effective_coordination_number": 3.7, "oxygen_bond_angstrom": 1.712, "share_of_its_oxygens_on_Si": 0.22, "share_of_its_oxygens_on_Hf": 0.52}, "W": {"effective_coordination_number": 4.95, "oxygen_bond_angstrom": 1.865, "share_of_its_oxygens_on_Si": 0.18, "share_of_its_oxygens_on_Hf": 0.55}}, "Si_O_Si_bridges": 43, "oxygens_on_one_Si": 10, "O_O_bonds": 0}, "structure_from_the_learned_potentials": {"cell_angstrom": [10.5, 10.5, 30.0], "elements": "O Si O Si O O Si Si O Si O Si O O O O Si O O O O Si Si O O O Si O O O O O Si O O O O Si O O O O Si O O Si Si Si O O O Si O O Si O O O O O O Si Si O O O O O Si Si Si Si O Hf O O Hf O O O Hf Hf O O O Hf O Hf O Hf O O Hf O O O O Hf O O O O O Hf Hf O O Hf Hf O O Hf Hf O Hf O O Hf O O O O O O O O Hf O Hf O Hf O O O O O O Hf O O O Hf Hf Hf V O O O O O O O O O O O O W O O O V O O O O V V V O W V O", "tags": "00111000011111000101011110011001010101110110101111110011011000000000001111222222211212111121222212111111212122222222212111122221112212121111211111111111111111111111111111111", "positions_angstrom": [[10.264, 2.8, 5.312], [2.263, 7.018, 6.857], [2.623, 1.977, 10.25], [6.79, 0.198, 12.14], [3.99, 9.218, 13.906], [3.798, 2.827, 8.102], [10.419, 5.594, 7.352], [8.931, 3.667, 5.821], [3.517, 6.931, 5.854], [6.289, 6.094, 13.664], [5.266, 1.716, 9.878], [3.968, 2.681, 9.695], [8.122, 4.08, 11.298], [2.989, 0.693, 12.515], [2.628, 7.058, 8.437], [5.298, 7.05, 7.678], [6.586, 6.3, 8.27], [3.86, 7.847, 20.822], [7.691, 7.498, 8.335], [8.892, 6.512, 10.436], [1.378, 5.684, 6.674], [9.758, 2.475, 14.004], [4.071, 0.302, 13.659], [9.225, 2.336, 9.772], [1.096, 10.47, 10.86], [4.754, 1.205, 6.16], [3.985, 2.627, 6.497], [6.307, 9.956, 10.762], [10.035, 1.327, 15.101], [5.816, 10.239, 8.131], [1.142, 0.468, 5.943], [8.194, 2.856, 14.248], [9.658, 3.0, 8.383], [0.259, 3.701, 14.367], [2.437, 2.69, 5.949], [3.754, 10.136, 10.131], [10.167, 6.987, 8.129], [7.666, 5.582, 10.942], [4.109, 4.024, 10.59], [5.547, 0.65, 13.066], [7.506, 3.908, 5.035], [6.106, 8.442, 20.187], [5.284, 0.089, 9.681], [3.308, 9.922, 7.253], [9.885, 2.299, 12.386], [5.055, 7.336, 6.09], [0.589, 9.376, 9.791], [9.058, 7.528, 9.193], [6.542, 5.639, 9.753], [7.571, 1.506, 11.655], [9.503, 9.009, 9.689], [2.984, 4.999, 11.238], [1.452, 8.335, 6.349], [1.031, 9.946, 8.349], [2.244, 6.819, 9.967], [3.468, 6.591, 11.063], [5.306, 8.948, 5.867], [1.734, 5.27, 10.178], [4.71, 5.855, 13.544], [5.923, 6.235, 5.225], [10.247, 4.506, 8.535], [1.723, 9.815, 6.927], [6.281, 4.722, 5.796], [6.855, 5.044, 7.286], [4.933, 3.802, 5.868], [8.547, 2.899, 7.204], [9.44, 5.187, 6.131], [0.447, 2.175, 7.798], [0.943, 2.064, 6.228], [4.836, 10.209, 6.825], [2.614, 0.528, 10.963], [8.706, 2.569, 11.29], [5.831, 2.735, 15.322], [0.427, 8.912, 19.287], [0.649, 6.423, 24.902], [0.644, 8.865, 24.963], [9.398, 2.477, 24.54], [2.394, 6.472, 22.943], [4.144, 6.422, 24.9], [2.396, 1.225, 22.959], [2.395, 7.718, 24.532], [4.218, 3.885, 19.244], [2.031, 7.284, 18.711], [9.395, 9.197, 23.15], [7.214, 9.899, 15.635], [5.898, 2.477, 24.541], [4.277, 0.008, 21.369], [5.857, 1.561, 20.805], [9.158, 8.398, 20.018], [2.416, 6.374, 20.71], [5.892, 6.476, 22.942], [4.229, 5.216, 21.287], [0.648, 5.06, 23.425], [2.396, 3.943, 23.144], [7.646, 8.865, 24.965], [0.646, 3.622, 24.959], [7.616, 0.564, 21.176], [9.395, 7.721, 24.533], [0.864, 2.282, 20.648], [4.551, 6.016, 18.931], [4.329, 8.693, 18.059], [2.58, 9.955, 19.545], [8.97, 2.844, 19.823], [9.442, 6.658, 20.874], [4.146, 10.312, 23.441], [0.579, 10.37, 21.274], [9.398, 6.473, 22.946], [0.445, 3.943, 19.629], [7.647, 10.313, 23.443], [5.897, 3.948, 23.146], [7.647, 1.18, 24.918], [2.396, 2.475, 24.541], [0.646, 10.312, 23.442], [9.4, 3.943, 23.142], [7.649, 5.059, 23.422], [0.649, 1.178, 24.918], [4.144, 8.863, 24.961], [9.495, 1.103, 20.656], [4.147, 1.177, 24.916], [6.191, 7.642, 14.315], [8.24, 2.833, 16.985], [8.915, 7.824, 15.07], [3.863, 2.388, 20.58], [5.897, 9.201, 23.154], [7.649, 3.622, 24.956], [5.896, 1.229, 22.959], [5.895, 7.719, 24.532], [3.924, 2.761, 17.701], [3.873, 7.396, 14.529], [2.501, 8.262, 16.181], [4.146, 5.059, 23.424], [2.395, 9.198, 23.15], [7.619, 5.702, 21.386], [9.397, 1.224, 22.96], [4.202, 6.428, 16.437], [7.644, 6.425, 24.896], [1.661, 1.376, 16.855], [2.367, 0.974, 20.864], [0.634, 5.241, 21.333], [6.33, 4.517, 17.147], [4.145, 3.62, 24.957], [7.956, 4.176, 18.563], [10.173, 1.685, 17.073], [5.808, 6.483, 20.744], [3.045, 2.215, 16.226], [3.75, 1.086, 15.034], [10.063, 0.368, 18.761], [7.059, 6.236, 12.273], [2.329, 4.662, 19.466], [0.507, 6.057, 15.582], [6.942, 5.976, 19.065], [8.78, 5.66, 16.98], [10.327, 5.888, 12.794], [7.726, 9.654, 12.988], [6.612, 7.394, 16.914], [2.314, 4.514, 12.633], [0.854, 7.664, 20.848], [1.037, 5.319, 13.817], [5.476, 0.344, 19.264], [1.256, 8.007, 10.356], [0.233, 3.402, 17.768], [3.18, 7.501, 17.436], [7.04, 5.141, 14.706], [10.283, 7.988, 17.554], [2.165, 6.809, 13.848], [6.223, 3.271, 19.734], [7.558, 8.815, 14.548], [5.887, 6.146, 17.565], [7.172, 3.521, 15.508], [2.621, 3.572, 15.506], [4.562, 9.327, 19.77], [9.715, 6.873, 16.371], [9.502, 5.346, 19.366]]}, "structure_after_r2SCAN": {"cell_angstrom": [10.5, 10.5, 30.0], "elements": "O Si O Si O O Si Si O Si O Si O O O O Si O O O O Si Si O O O Si O O O O O Si O O O O Si O O O O Si O O Si Si Si O O O Si O O Si O O O O O O Si Si O O O O O Si Si Si Si O Hf O O Hf O O O Hf Hf O O O Hf O Hf O Hf O O Hf O O O O Hf O O O O O Hf Hf O O Hf Hf O O Hf Hf O Hf O O Hf O O O O O O O O Hf O Hf O Hf O O O O O O Hf O O O Hf Hf Hf V O O O O O O O O O O O O W O O O V O O O O V V V O W V O", "tags": "00111000011111000101011110011001010101110110101111110011011000000000001111222222211212111121222212111111212122222222212111122221112212121111211111111111111111111111111111111", "positions_angstrom": [[10.264, 2.8, 5.312], [2.263, 7.018, 6.857], [2.618, 1.974, 10.223], [6.834, 0.263, 12.092], [4.118, 9.374, 13.91], [3.798, 2.827, 8.102], [10.419, 5.594, 7.352], [8.931, 3.667, 5.821], [3.517, 6.931, 5.854], [6.405, 6.201, 13.665], [5.263, 1.717, 9.884], [3.967, 2.68, 9.685], [8.136, 4.118, 11.305], [3.011, 0.745, 12.492], [2.628, 7.058, 8.437], [5.298, 7.05, 7.678], [6.586, 6.3, 8.27], [4.201, 8.316, 20.751], [7.691, 7.498, 8.335], [8.927, 6.517, 10.415], [1.378, 5.684, 6.674], [9.774, 2.618, 14.048], [4.146, 0.449, 13.608], [9.278, 2.36, 9.794], [1.107, 10.465, 10.868], [4.754, 1.205, 6.16], [3.985, 2.627, 6.497], [6.332, 9.983, 10.75], [10.095, 1.47, 15.14], [5.816, 10.239, 8.131], [1.142, 0.468, 5.943], [8.194, 2.933, 14.309], [9.658, 3.0, 8.383], [0.236, 3.856, 14.49], [2.437, 2.69, 5.949], [3.764, 10.133, 10.136], [10.167, 6.987, 8.129], [7.692, 5.614, 10.926], [4.106, 4.022, 10.579], [5.607, 0.791, 12.992], [7.506, 3.908, 5.035], [6.427, 8.896, 20.059], [5.289, 0.093, 9.673], [3.308, 9.922, 7.253], [9.923, 2.441, 12.437], [5.055, 7.336, 6.09], [0.59, 9.381, 9.791], [9.064, 7.542, 9.178], [6.545, 5.657, 9.764], [7.658, 1.541, 11.634], [9.505, 9.02, 9.687], [2.985, 5.004, 11.213], [1.452, 8.335, 6.349], [1.031, 9.946, 8.349], [2.238, 6.822, 9.962], [3.472, 6.59, 11.048], [5.306, 8.948, 5.867], [1.72, 5.275, 10.183], [4.835, 5.93, 13.582], [5.923, 6.235, 5.225], [10.247, 4.506, 8.535], [1.723, 9.815, 6.927], [6.281, 4.722, 5.796], [6.855, 5.044, 7.286], [4.933, 3.802, 5.868], [8.547, 2.899, 7.204], [9.44, 5.187, 6.131], [0.447, 2.175, 7.798], [0.943, 2.064, 6.228], [4.836, 10.209, 6.825], [2.622, 0.535, 10.947], [8.765, 2.634, 11.299], [5.881, 2.971, 15.496], [0.72, 9.32, 19.189], [1.0, 6.922, 24.839], [0.995, 9.364, 24.9], [9.749, 2.976, 24.477], [2.746, 6.971, 22.88], [4.495, 6.921, 24.837], [2.747, 1.724, 22.896], [2.746, 8.217, 24.469], [4.569, 4.287, 19.058], [2.368, 7.703, 18.665], [9.746, 9.696, 23.087], [7.16, 10.12, 15.511], [6.249, 2.976, 24.478], [4.626, 0.468, 21.295], [6.192, 1.993, 20.732], [9.481, 8.842, 19.966], [2.774, 6.817, 20.638], [6.243, 6.975, 22.879], [4.569, 5.702, 21.234], [0.999, 5.559, 23.362], [2.747, 4.442, 23.08], [7.998, 9.364, 24.902], [0.997, 4.121, 24.896], [7.955, 1.007, 21.131], [9.746, 8.22, 24.47], [1.214, 2.728, 20.546], [4.86, 6.493, 18.856], [4.627, 9.145, 17.938], [2.92, 10.42, 19.468], [9.293, 3.281, 19.816], [9.792, 7.095, 20.81], [4.497, 10.811, 23.378], [0.933, 10.84, 21.228], [9.75, 6.972, 22.883], [0.805, 4.393, 19.533], [7.998, 10.812, 23.38], [6.248, 4.447, 23.083], [7.998, 1.679, 24.855], [2.747, 2.974, 24.478], [0.997, 10.811, 23.379], [9.751, 4.442, 23.078], [8.0, 5.558, 23.359], [1.0, 1.677, 24.855], [4.495, 9.362, 24.898], [9.837, 1.547, 20.61], [4.498, 1.676, 24.854], [6.319, 7.758, 14.284], [8.436, 3.146, 16.999], [9.103, 8.146, 15.093], [4.197, 2.833, 20.425], [6.248, 9.7, 23.09], [8.001, 4.121, 24.893], [6.248, 1.728, 22.896], [6.246, 8.218, 24.469], [4.075, 3.178, 17.562], [4.016, 7.535, 14.491], [2.736, 8.51, 16.126], [4.497, 5.558, 23.361], [2.746, 9.697, 23.087], [7.962, 6.179, 21.329], [9.748, 1.723, 22.897], [4.494, 6.741, 16.417], [7.995, 6.924, 24.833], [1.869, 1.798, 16.713], [2.713, 1.43, 20.795], [0.993, 5.694, 21.261], [6.5, 4.818, 17.216], [4.496, 4.119, 24.894], [8.275, 4.57, 18.538], [10.387, 2.06, 17.036], [6.135, 6.962, 20.691], [3.254, 2.587, 16.067], [3.857, 1.349, 14.926], [10.367, 0.778, 18.709], [7.143, 6.304, 12.263], [2.696, 5.096, 19.384], [0.643, 6.265, 15.596], [7.244, 6.387, 19.026], [8.924, 6.015, 16.976], [10.494, 5.979, 12.821], [7.776, 9.72, 12.943], [6.878, 7.799, 16.848], [2.36, 4.532, 12.638], [1.194, 8.112, 20.757], [1.178, 5.387, 13.86], [5.809, 0.792, 19.168], [1.254, 8.01, 10.355], [0.434, 3.805, 17.716], [3.512, 7.876, 17.397], [7.198, 5.307, 14.739], [10.574, 8.291, 17.515], [2.316, 6.855, 13.879], [6.554, 3.694, 19.686], [7.637, 8.984, 14.538], [6.214, 6.536, 17.539], [7.264, 3.715, 15.578], [2.765, 3.919, 15.306], [4.876, 9.783, 19.652], [9.926, 7.186, 16.346], [9.83, 5.772, 19.319]]}, "run_times": ["melt and quench of 2 cells with the learned potential PET-MAD, 64 runs (173 atoms): 3,516 to 6,441 s each on 4 vCPUs (AMD EPYC).", "r²SCAN relaxation, 128 runs (173 atoms): 107 to 1,546 s each on 16 vCPUs (AMD EPYC, Intel Xeon).", "HSE06 single point, 4 runs (173 atoms): 647 to 3,188 s each on 16 vCPUs (AMD EPYC, Intel Xeon)."]}